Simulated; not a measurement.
{"formula": "CdAmTiSbO7", "space_group": "Imma", "property": "magnetic ground state among collinear orders", "method": {"name": "r²SCAN", "program": "dft", "known_error": "On compounds of Ce, Yb and the actinides in our tests, it told rightly whether a magnet has a net moment or is an antiferromagnet in 29 of 41, and gave moments to 30 of 43 that have no magnetic order."}, "notes": ["The moments are spins alone, and a site's is that within a sphere whose radius is about 0.4 of its atom's shortest bond.", "A label such as O1 counts that element's sites, in the structure's order.", "The values with spin–orbit coupling rest on a further run, with no atom moved and the spins started along c. All the others leave it out.", "Nearly all the compounds of Am from which the hull is built are copies of like elements' compounds, so a missing competing phase is likelier than usual.", "A partly filled 5f shell has several states in r²SCAN, and a calculation can end in one that is up to 0.1 eV per atom above the lowest, with another gap and another ranking of the magnetic orders. In our tests against measurement, r²SCAN bound trivalent americium too weakly, by about 0.8 eV for each Am atom, and tetravalent by 0.4. So it can make americium divalent where it really isn't.", "The moments on americium are the spins alone, without the orbital moment. In trivalent americium, the usual kind, the orbital moment cancels the spin, so americium may really have no moment.", "r²SCAN puts the filled 5f levels of americium too high and the empty ones too low, so the real gap may be much wider than r²SCAN's, as it was by 1.5 to 2 eV in our tests of three dioxides."], "caution": "Some of these results are doubtful; see the notes after them.", "structure": {"cell": {"a": 7.22, "b": 7.392, "c": 10.224}, "sites": [["Cd", "4c", 0.25, 0.25, 0.25], ["Am", "4a", 0, 0, 0], ["Ti", "4d", 0.25, 0.25, 0.75], ["Sb", "4b", 0, 0, 0.5], ["O", "4e", 0, 0.25, 0.1296], ["O", "4e", 0, 0.25, 0.423], ["O", "4e", 0, 0.25, 0.8237], ["O", "16j", 0.1998, 0.056, 0.6237]], "relaxed_in": "r²SCAN", "starting_structure": "a guess, made by putting other elements into another crystal's structure, with its cell estimated from like compounds, by learned potentials and a fit to DFT's volumes"}, "values": {"magnetic_order": "ferromagnetic", "kind_of_order_is_decided_in_this_method": false, "net_moment_μB_per_formula_unit": 6.0, "magnetisation_T": 0.51, "site_moments_μB": {"Am": 5.37, "O1": -0.05}, "with_spin_orbit": {"sizes_of_spin_moments_μB": {"Am": 5.19}, "net_spin_moment_μB_per_formula_unit": 5.85}, "without_it_on_the_same_k_points": {"sizes_of_spin_moments_μB": {"Am": 5.37}, "net_spin_moment_μB_per_formula_unit": 6.0}, "list_of_orders": [{"order": "parallel spins", "energy_meV_per_magnetic_atom": 0}, {"order": "spins opposed in none of the Am–Am pairs at 3.70 Å, half at 6.26 Å and all at 7.22 Å", "energy_meV_per_magnetic_atom": 0.3}, {"order": "spins opposed in none of the Am–Am pairs at 3.70 Å, all at 6.26 Å and none at 7.22 Å", "energy_meV_per_magnetic_atom": 0.3}, {"order": "spins opposed in half of the Am–Am pairs at 3.70 Å, none at 6.26 Å and none at 7.22 Å", "energy_meV_per_magnetic_atom": 7.1}, {"order": "spins opposed in all of the Am–Am pairs at 3.70 Å, all at 6.26 Å and none at 7.22 Å", "energy_meV_per_magnetic_atom": 13.3}]}, "ground_state": {"method": "r²SCAN", "program": "dft", "energy_above_hull_meV_per_atom": 0}, "notes_on_the_results": {"notes": ["By their coarse meshes of k-points, the list's energies can be several meV off.", "The magnetic order is undecided, since the lowest states are too close to rank with confidence. One of them has opposed spins and no net moment, and the values are for another.", "This is the lowest state found from ten collinear starts. The list's distances and energies, per Am, are from rougher runs with fewer k-points, on the structure relaxed from parallel spins. With the full k-points, and relaxed only where that promised a gain, the best other state lies 0.2 meV per Am higher. The gap depends on the order: in r²SCAN and on the same k-points, another state, with opposed spins and no net moment, has a gap that is 0.07 eV wider. The list leaves out further states, from +7.2 up."]}}